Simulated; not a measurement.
{"formula": "SnTa2O6", "space_group": "C2/c", "property": "surface energy and band edges", "of": {"face": "(1 1 0)", "termination": "half a plane of O, with Ta at 0.31 Å, 2 O at 0.69 Å, Sn at 1.04 Å, O at 1.28 Å, O at 1.44 Å and O at 1.83 Å beneath it as cut"}, "method": {"name": "r²SCAN on a slab, with HSE06 for the band edges that are marked so", "program": "dft", "known_error": "In our tests on ten faces, ionisation energies were on average 0.4 eV off in HSE06 and 0.8 in r²SCAN, and up to 1.1 and 1.7 too low (MgO), and seven faces' affinities 0.3 and 0.4 eV off on average, and up to 0.9 and 1.2; the surface energy is untested."}, "notes": ["The cut leaves half of one plane on each side, and a face that ends in a whole plane can have very different values.", "The slab is bare and stoichiometric. A learned potential (PET-OMat) chose its cut and starting positions, from which r²SCAN relaxed it, with its middle held. A reconstruction may have been missed.", "The values leave out spin–orbit coupling.", "The remaining notes are on the crystal's structure and ground state.", "The gap in r²SCAN is typically 20 to 30% too narrow, by our tests."], "caution": "Some of these results are doubtful; see the notes after them.", "structure": {"cell": {"a": 17.264, "b": 4.87, "c": 5.556, "beta": 91.38}, "sites": [["Sn", "4e", 0, 0.2289, 0.25], ["Ta", "8f", 0.1699, 0.2434, 0.6635], ["O", "8f", 0.073, 0.08, 0.5945], ["O", "8f", 0.1442, 0.4594, 0.9279], ["O", "8f", 0.2188, 0.062, 0.3515]], "relaxed_in": "r²SCAN", "starting_structure": "a calculated one from the Materials Project", "slab": {"atoms": 90, "thickness_A": 23.4, "surface_cell": {"a": 5.56, "b": 8.97, "gamma": 91.3}}}, "values": {"surface_energy_J_per_m2": 0.89, "ionisation_energy_eV": 5.79, "electron_affinity_eV": 3.35, "ionisation_energy_hse06_eV": 6.06, "electron_affinity_hse06_eV": 3.0, "gap_at_face_eV": 2.45, "tensile_surface_stress_averaged_over_directions_N_per_m": 0.8, "outer_atoms_move_out_from_slab_middle_A": {"O": 0.7}}, "ground_state": {"method": "r²SCAN", "program": "dft", "energy_above_hull_meV_per_atom": 0, "magnetic_order": "none"}, "notes_on_the_results": {"notes": ["Relaxing moves Sn atoms by up to 2.2 Å, so the values are of a face that has rearranged, and may no longer end as it was cut.", "The cut breaks 8.0 Sn–O (2.16 Å) and 8.0 Ta–O (1.99 to 2.14 Å) bonds per nm², for the two new faces together.", "The remaining notes are on the crystal's structure and ground state.", "The crystal's relaxation began in space group Cc with 18 atoms in the primitive cell, and ended within 0.03 Å of the higher symmetry of space group C2/c."]}, "run_times": {"this_property": ["The learned potential PET-OMat, first guess at the structure, which DFT may not use (18 atoms): 10 s on 4 vCPUs (AMD EPYC).", "The learned potential PET-OMat, screening and relaxations of candidate slabs, 3 runs (at most 128 atoms): from 2.5 min (1 face) to 10 min (15 faces) on 16 vCPUs (Intel Xeon), summing to 16 min.", "r²SCAN relaxation in a fixed cell, 6 runs (cell with vacuum): from 43 s (54 atoms, 12 k-points, 3 steps) to 25 min (108 atoms, 4 k-points, 14 steps) on 16 vCPUs, summing to 41 min.", "r²SCAN single point, 10 runs: from 6 s (36 atoms, 9 k-points, cell with vacuum) to 2.2 min (90 atoms, 12 k-points, cell with vacuum) on 16 vCPUs, summing to 7.4 min.", "r²SCAN single point, 2 runs (18 atoms): 8 s (60 k-points) and 10 s (72 k-points) on 4 vCPUs (AMD EPYC).", "r²SCAN single point with band energies, 3 runs (cell with vacuum): from 53 s (54 atoms, 20 k-points, bands at 38 k-points) to 3.7 min (108 atoms, 9 k-points, bands at 17 k-points) on 16 vCPUs (AMD EPYC), summing to 7.5 min.", "r²SCAN single point with band energies (18 atoms, 36 k-points, bands at 1 k-point): 6 s on 4 vCPUs (AMD EPYC).", "HSE06 single point with band energies (18 atoms, 36 k-points, bands at 3 k-points): 53 s on 16 vCPUs (AMD EPYC).", "HSE06 single point, 2 runs (cell with vacuum): 5.9 min (36 atoms, 9 k-points) and 25 min (54 atoms, 6 k-points) on 16 vCPUs (AMD EPYC).", "HSE06 single point (72 atoms, 4 k-points, cell with vacuum): 14 min on 32 vCPUs (AMD EPYC).", "Together these used 35 vCPU-hours.", "These runs were for 3 cuts of its faces together."]}}